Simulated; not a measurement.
{"step": "I2* → 2 I*", "face": "NiSi₂(111)", "about": "Part of a network of reactions for the thermal atomic layer deposition of NiSi2 on itself. The slab was cut from the crystal at rev-vdW-DF2's lattice (a = 5.437 Å), and is 10.9 Å thick, with its lowest 50% of atoms held and Si outermost. In rev-vdW-DF2 it had the lowest surface energy of 18 endings of 9 low-index faces that aren't polar, each in its smallest cell, at chemical potentials midway between those of the film's equilibria with its two neighbouring solids. In rev-vdW-DF2's tests of this slab with Cl, CO and an adatom, a finer k-mesh than the energies' moved an energy of adsorption by up to 0.02 eV (2.5%), a wider cell (where the site was the same) by 0.009 eV (1.1%), and more held layers by 0.01 eV (1.2%), where the percentages are of those energies' mean size.", "method": "Plane-wave PAW DFT in our DFT code. rev-vdW-DF2 made the structures and vibrations, from starts that learned potentials proposed, and r²SCAN+rVV10, optB88-vdW and RPBE are single points on those structures. optB88-vdW is close kin to rev-vdW-DF2, so their agreement shows little, and RPBE has no dispersion, so it binds large fragments too weakly. A star marks what is adsorbed. Each fragment is alone in its cell on a clean face, where a film that grows is crowded and rough. Energies are electronic, with no zero-point energy unless they say so. The slab is Ni36Si72, with its lowest 54 atoms held, in a cell of 1.15 nm² by 30 Å, with a dipole correction. Its k-mesh is 2×2 shifted for structures and 3×3 shifted for energies, which are extrapolated from a Gaussian smearing of 0.2 eV. Each energy had a search for lower electronic states. rev-vdW-DF2's also tested for a magnet, and the other methods have spin only where it found one. Wavenumbers are with the slab held still, so by the reduced mass the stretch of a bond to one of its atoms is too low, by up to about half where that atom is much the lighter. Reactants and products are each at their lowest found, and apart, from runs that aren't among those timed here. Free molecules and solids were relaxed in rev-vdW-DF2 too, in cells and meshes of their own, and each method has one cutoff for them and the slab. Atoms count as bonded within 1.22 times the sum of their covalent radii plus 0.1 Å, and hollows of different stacking aren't told apart.", "search": "The learned potential PET-MAD began 18 scans and 40 guesses with the bonds half made, and refined the lowest, which it also tried at 24 other places. Another learned potential climbed from 32 copies of the lowest tops. DFT tried 2 of the lowest paths, and a lower one may exist. Moves between sites and conformers are taken to be faster than the step. One calculator jumped between all these structures, which is the likely cause of any warning on its trajectory's energy.", "known_errors": ["Against 15 barriers of small molecules on Ru, Rh, Ir and NiAl, derived from measurements (three are those of functionals that match molecular beams, one of them RPBE), the mean absolute error was 0.41 eV (46% of the mean size) in rev-vdW-DF2, 0.50 (55%) in r²SCAN+rVV10, 0.35 (39%) in optB88-vdW and 0.16 (18%) in RPBE. On average rev-vdW-DF2 put the 7 from the gas 0.56 eV (77%) too low, the 5 splittings on the surface 0.29 eV (31%) too low and the 3 recombinations 0.28 eV (22%) too high. In rev-vdW-DF2, 29 differences between them of over 0.2 eV (0.87 on average) were 58% off, and 86% had the right sign. So rev-vdW-DF2 missed our pass mark (0.2 eV and 25%, with differences under 50% off and 85% right in sign). RPBE met it. Trends between faces are barely tested. No measured case had a halogen, a precursor or a large ligand, or was on Mo or a silicide.", "A random 162 steps were searched again on PET-MAD alone, about three times as hard and from another seed. In rev-vdW-DF2 its top was over 0.1 eV lower (about 14% of a typical barrier) in 24, and that much higher in 11. Only 10 of the lower ones were converged saddles that lead to the products, and those were at most 0.5 eV lower.", "As a test of the program alone, VASP made r²SCAN+rVV10 single points on the same structures for 1099 steps of smaller fragments without spin. Its barriers differed from our DFT code's by a mean 0.004 eV (0.6% of their mean size), and by at most 0.03."], "outcome": "In DFT a rough band between a minimum of the reactants and one of the products showed no saddle above both, so the top is the highest minimum on it.", "top_above_the_reactants_eV": {"rev-vdW-DF2": 0.01, "r²SCAN+rVV10": -0.05, "optB88-vdW": -0.03, "RPBE": -0.11, "range": "0.12 eV, of values near zero (0.06 eV without RPBE)"}, "top_above_the_free_molecule_eV": {"rev-vdW-DF2": -0.95, "r²SCAN+rVV10": -1.0, "optB88-vdW": -1.02, "RPBE": -0.55, "range": "0.47 eV, 53% of their mean size (0.07 eV without RPBE)", "signs": "agree"}, "reaction_energy_eV": {"rev-vdW-DF2": -1.84, "r²SCAN+rVV10": -2.14, "optB88-vdW": -1.88, "RPBE": -1.69, "range": "0.45 eV, 24% of their mean size (0.30 eV without RPBE)", "signs": "agree"}, "rates": {"about": "By transition-state theory, at kT/h over the highest in free energy of the top and the two sides, with no tunnelling, diffusion or count of equivalent paths. Where two fragments meet, a constant is per site, and is to be multiplied by both coverages. The adsorbate's atoms vibrate harmonically on a rigid slab, with imaginary modes and those under 50 cm⁻¹ raised to that, which understates the entropy of what is loosely bound.", "°C": [200, 300, 400], "forward": "In every method its free energy only falls, so it's at the theory's ceiling of kT/h, about 1e13 per s.", "backward": {"rev-vdW-DF2_zero_point_change_to_the_top_eV": -0.01, "rev-vdW-DF2_prefactor_over_the_top_at_300_°C_per_s": "2.6e+13", "log10_rate_constant_per_s": {"rev-vdW-DF2": [-6.3, -2.8, -0.4], "r²SCAN+rVV10": [-9.5, -5.5, -2.6], "optB88-vdW": [-6.8, -3.2, -0.7], "RPBE": [-4.8, -1.6, 0.7], "range": [4.7, 3.9, 3.3], "range_without_RPBE": [3.2, 2.7, 2.2]}}, "from_the_gas": {"about": "Of an ideal gas that is trapped at every collision, and then either leaves or takes this step, on 15 sites a nm².", "collisions_per_site_and_s_at_10_Pa": [5100.0, 4600.0, 4200.0], "log10_chance_per_collision": {"rev-vdW-DF2": [0.0, 0.0, 0.0], "r²SCAN+rVV10": [0.0, 0.0, 0.0], "optB88-vdW": [0.0, 0.0, 0.0], "RPBE": [0.0, 0.0, -0.1], "range": [0.0, 0.0, 0.1], "range_without_RPBE": [0.0, 0.0, 0.0]}}}, "in_rev-vdW-DF2": {"apart": {"I2*": "I to 1 Ni and 1 Si", "I*": "I to 1 Si"}, "along_the_path": {"before": {"eV_against_the_top_on_the_structures_mesh": 0.0, "parting_I1–I2_Å": 3.03, "bonded": "I to 1 Si"}, "top": {"eV_against_the_top_on_the_structures_mesh": 0.0, "parting_I1–I2_Å": 3.03, "bonded": "I to 1 Si"}, "after": {"eV_against_the_top_on_the_structures_mesh": -1.74, "parting_I1–I2_Å": 4.3, "bonded": "I to 1 Si (×2)"}}, "at_the_top": {"bonds_to_the_slab_Å": {"I2–Si(s)": [2.58]}, "own_bonds_Å": {"I1–I2": 3.03}, "bader_charge_e": -0.4, "bader_charges_e": {"I1": -0.25, "I2": -0.15}, "work_function_eV": {"clean": 4.74, "with_it": 6.12}, "largest_move_of_a_slab_atom_Å": 0.04, "wavenumbers_cm-1": "5 6 25 29 68 104", "structure_Å": "I1 0.00 0.00 5.59; I2 0.30 0.43 2.61; Si(s) 0.46 0.49 0.03"}}, "notes": ["No barrier was sought between the gas and its adsorbed state.", "In r²SCAN+rVV10, optB88-vdW, RPBE the top lies below the reactants or the products, so the barrier is only the rise to the higher of those."], "run_times": ["a search for a fragment's poses with the learned potential PET-MAD (110 atoms): 169 s on 16 vCPUs (Intel Xeon).", "a search for a step's saddles with the learned potential PET-MAD (110 atoms): 3,522 s on 16 vCPUs (Intel Xeon).", "rev-vdW-DF2 search for a saddle and its ends in our DFT code, with the learned potential PET-MAD choosing the steps, 2 runs (110 atoms): 382 to 1,572 s each on 16 vCPUs (AMD EPYC, Intel Xeon).", "rev-vdW-DF2 relaxation of a slab in our DFT code (108 atoms): 33 s on 16 vCPUs (AMD EPYC).", "rev-vdW-DF2 single point on a slab in our DFT code, with a search for lower electronic states, 3 runs (108 to 110 atoms): 26 to 335 s each on 16 vCPUs (AMD EPYC).", "r²SCAN+rVV10 single point on a slab in our DFT code, with a search for lower electronic states, 2 runs (108 to 110 atoms): 154 to 173 s each on 16 vCPUs (AMD EPYC).", "optB88-vdW single point on a slab in our DFT code, with a search for lower electronic states, 2 runs (108 to 110 atoms): 47 to 89 s each on 16 vCPUs (AMD EPYC, Intel Xeon).", "RPBE single point on a slab in our DFT code, with a search for lower electronic states, 2 runs (108 to 110 atoms): 34 to 76 s each on 16 vCPUs (AMD EPYC, Intel Xeon).", "searches for saddles and their ends with a learned potential, and not DFT (110 atoms): 17 s on one shared H100.", "rev-vdW-DF2 force constants of an adsorbate by finite differences in our DFT code (110 atoms): 729 s on 16 vCPUs (Intel Xeon)."]}